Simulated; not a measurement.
{"formula": "CaBr2·6H2O", "space_group": "P321", "property": "point defect", "of": {"defect": "O vacancy", "site": ["O", "3f", 0.7952, 0, 0.5]}, "method": {"name": "r²SCAN+rVV10 supercell at one k-point, searched from several starting structures in PBEsol, corrected for its size, and set against HSE06's band edges", "program": "VASP 6.6.1, with our DFT code for the band edges and the permittivity, and pydefect 0.10.1 for the correction", "known_error": "Seven anion vacancies' levels were 0.6 eV from measured ones on average; formation energies were 0.5 eV off for Schottky and Frenkel pairs, nearly all in halides, and a like calculation of neutral oxygen vacancies was 0.8 eV off."}, "notes": ["Charges from +2 to 0 were calculated, in a supercell of 126 atoms whose images lie 11.2 Å apart. There, at one mean-value k-point, away from Γ, VASP relaxed seven defect structures with PBEsol, and then, with r²SCAN+rVV10, the best at each charge that the defect held. A relaxation stops, often at its first step in the second functional, once it is predicted to gain under 4 meV more in the first or 8 meV in the second, and that gain is counted. One that runs out of steps may have up to 50 meV left. The size correction (after Kumagai and Oba) uses a static permittivity of 5.4 to 9.3 by axis.", "Br₂, H₂ and O₂ are taken as no richer than at 1000 K and 1 bar, and all else is at 0 K.", "The remaining notes are on the crystal's structure and ground state.", "The gap in r²SCAN+rVV10 is typically 20 to 30% too narrow, by our tests."], "caution": "Some of these results are doubtful; see the notes after them.", "structure": {"cell": {"a": 8.053, "c": 3.903}, "sites": [["Ca", "1a", 0, 0, 0], ["O", "3e", 0.3015, 0, 0], ["O", "3f", 0.7952, 0, 0.5], ["H", "6g", 0.0968, 0.4229, 0.0984], ["H", "6g", 0.1097, 0.7759, 0.5286], ["Br", "2d", "1/3", "2/3", 0.4447]], "relaxed_in": "r²SCAN+rVV10", "starting_structure": "a measured one from the Crystallography Open Database"}, "values": {"host_band_gap_eV": 5.37, "stable_charges": [0], "further_charges_may_be_stable": true, "transition_levels": [], "formation_energy_with_fermi_level_at_valence_band_top_eV": {"0": 1.76}, "formation_energy_with_fermi_level_in_mid_gap_eV": 1.76, "growth_for_these_energies": {"favours_the_defect": "most", "chemical_potentials_from_elements_at_0_K_eV": {"O": -1.81}, "in_equilibrium_with": ["Br₂ gas at 1000 K and 1 bar", "H₂ gas at 1000 K and 1 bar", "solid Ca(OH)Br from OQMD"]}, "opposite_growth": {"chemical_potentials_from_elements_at_0_K_eV": {"O": -1.63}, "in_equilibrium_with": ["Br₂ gas at 1000 K and 1 bar", "solid H₂O from the Materials Project", "solid Ca(OH)₂ from the Materials Project"], "adds_to_formation_energy_eV": 0.19}}, "ground_state": {"method": "r²SCAN+rVV10", "program": "our DFT code", "energy_above_hull_meV_per_atom": 0, "magnetic_order": "none"}, "notes_on_the_results": {"notes": ["Aligned by the mean electrostatic potential, HSE06's valence-band top lies 0.44 eV below r²SCAN+rVV10's, and its conduction-band bottom 0.38 eV above r²SCAN+rVV10's, whose gap is 4.54 eV with the supercell's settings. Unless it is said below, a deep level stays put while those edges move, so its depth changes by that edge's shift.", "The defect is neutral at every Fermi level, with no level in the gap.", "At a charge of 0, its 2 nearest H (at first 0.98 Å away) move about 0.55 Å inwards.", "It didn't settle on every site, so a lower one may have been missed. No run was made at a negative charge, since the search stops where PBEsol shows no level of the defect's own for more electrons, so such a state isn't ruled out.", "HSE06 often makes so wide a gap too narrow, by a few tenths of an eV or, in the widest, by over 2 eV, so levels may lie further from one edge or both than is given, and one just inside the true gap may be missed. The edges' error also passes into the formation energies of charged states, and of those with a shallow or localised carrier.", "The remaining notes are on the crystal's structure and ground state.", "Its volume ends 5% smaller than in the measured structure from which it began. The calculation leaves out thermal and zero-point expansion."]}, "run_times": {"this_property": ["Our DFT code, r²SCAN single point, 2 runs (21 atoms): 8 s (45 k-points) and 10 s (250 k-points) on 4 vCPUs (AMD EPYC).", "Our DFT code, r²SCAN single point with band energies (21 atoms, 45 k-points, bands at 71 k-points): 7 s on 16 vCPUs (AMD EPYC).", "Our DFT code, r²SCAN single point with band energies (21 atoms, 45 k-points, bands at 4 k-points): 9 s on 4 vCPUs (AMD EPYC).", "Our DFT code, HSE06 single point (21 atoms, 36 k-points): 20 s on 16 vCPUs (Intel Xeon).", "Our DFT code, r²SCAN single point with band energies (21 atoms, 128 k-points, bands at 4 k-points): 12 s on 4 vCPUs (AMD EPYC).", "Our DFT code, r²SCAN DFPT Γ-point phonons, permittivity and Born charges with their ground state (21 atoms, 45 k-points, further k-points of its own for the field's response): 29 s on 16 vCPUs (AMD EPYC).", "pydefect, finite-size charge corrections, 3 runs: 2 s each on 4 vCPUs, summing to 6 s.", "Its runs, timed or not, include those on the perfect crystal, and any on an element, but not those behind its hull of competing phases."]}}